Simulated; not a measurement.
{"title": "Cl* + H* → HCl(g), at the two atoms of the upper terrace's last dimer (Si–Cl and Ge–H) on otherwise H-covered Si(001)-2×1 with rebonded SB steps", "sort": "recombinative desorption", "process": "epitaxy on Si from the vapour, or its doping, pretreatment or contamination", "equation": "Cl* + H* → HCl(g)", "surface": "H-covered Si(001)-2×1 with rebonded SB steps: a strip of the top layer, three dimers long, that repeats every eight surface spacings. The steps cross its dimer rows, and the lower terrace's first atoms are bonded to their edges. Each dangling bond bears H, except at the reacting site. The site is the two atoms of the upper terrace's last dimer (Si and Ge), of which the first bears Cl and the second H. In the equation, * marks a group on the surface.", "series": [{"series": "recombinative desorption, as the site changes (reaction: Cl* + H* → HCl(g); crystal: Si; face: (001)-2×1 with rebonded SB steps; cover of the other sites: H; site's atoms: Si and Ge)", "what_changes": "the site", "here": "at the two atoms of the upper terrace's last dimer (Si–Cl and Ge–H)"}, {"series": "recombinative desorption, as the site's atoms change (reaction: Cl* + H* → HCl(g); crystal: Si; face: (001)-2×1 with rebonded SB steps; cover of the other sites: H; site: the two atoms of the upper terrace's last dimer)", "what_changes": "the site's atoms", "here": "at the two atoms of the upper terrace's last dimer (Si–Cl and Ge–H)"}, {"series": "recombinative desorption, as the reaction changes (crystal: Si; face: (001)-2×1 with rebonded SB steps; cover of the other sites: H; site: the two atoms of the upper terrace's last dimer; site's atoms: Si and Ge)", "what_changes": "the reaction", "here": "Cl* + H* → HCl(g), at the two atoms of the upper terrace's last dimer (Si–Cl and Ge–H)"}, {"series": "recombinative desorption, as the cover of the other sites changes (reaction: Cl* + H* → HCl(g); crystal: Si; face: (001)-2×1 with rebonded SB steps; at the two atoms of the upper terrace's last dimer (Si–Cl and Ge–H))", "what_changes": "the cover of the other sites", "here": "H"}], "method": {"slab": "The slab has 7 atomic layers, and was built at the bulk's r²SCAN+rVV10 lattice constants. Its lowest two layers are held, as is the underside's ending of H. The top's reconstruction and cover were chosen, and weren't tested against others. For this record DFT relaxed all but the 128 held atoms of the slab's 296 (GeSi₂₀₃H₉₁Cl), in a periodic cell of 15.37 by 30.75 Å at 90° (4.73 nm²) that is 25 Å high.", "dft": "Plane-wave PAW DFT in our DFT code, with a cutoff of 510 eV (around which the plane waves fade out), the single k-point (0.25, 0.25), Gaussian smearing of 0.02 eV and a dipole correction. Each gas is one molecule in a box, at the same cutoff. Structures were converged on r²SCAN+rVV10's own forces, to 0.03 eV/Å unless a doubt says otherwise, by our optimiser, in which a learned potential only chooses the next point. Each energy is then a single point with a search for lower electronic states, magnetic ones included. The values in HSE06-D3(BJ), rev-vdW-DF2 and RPBE are such single points on r²SCAN+rVV10's structures, and not those methods' own minima or saddles. RPBE has no dispersion term, so can put a state that dispersion binds, as it does a large adsorbed molecule, far too high.", "search": "Paths were searched with the potential PET-MAD (PET-MAD-S 1.6, learned from r²SCAN without spin), with D3(BJ) added. From 3 choices of reacting atoms it relaxed 189 poses with the bonds half made, tried to climb from 3 of them to saddles, and drove the bonds from 20 other starts, and found 21 paths, repeats included. 2 of the lowest paths were then tried in DFT. The record gives one that runs downhill from the gas if there is one, and otherwise the lowest, preferring those without side reactions. A lower path, or another reaction altogether, may exist.", "clusters": "A value “on a cluster” is the slab's in HSE06-D3(BJ), plus the named method's less HSE06-D3(BJ)'s on H15ClGeSi9, which is cut from each structure around the reacting atoms, with H on its 14 cut bonds. A gas is its own cluster. Those runs are our DFT code's, all-electron and scalar-relativistic, with the functionals in x2c-TZVPPall with added diffuse functions, and with no counterpoise correction. CCSD(T) is on restricted Hartree–Fock orbitals, with a frozen core and frozen natural orbitals, in x2c-TZVPPall, and MP2 adds the step to x2c-QZVPPall with diffuse functions, without extrapolating. Whatever the cluster leaves out, such as most of a molecule's binding by dispersion, stays the hybrid's. As a test of the cut, the change from r²SCAN+rVV10 to HSE06-D3(BJ) in the reaction energy differs by 0.02 eV between cluster and slab, or 1% of that value.", "zero_point_terms": "They are harmonic, from the vibrations of 8 atoms at and around the reacting bonds, with all the others held. Each is for r²SCAN+rVV10's own states, and needn't suit a method whose value is between others."}, "known_errors": ["This sort of step missed our check against measurements. Against 6 measured barriers to the desorption of H₂ from Si, Ge and diamond, and of HCl and HBr from Ge, with zero-point terms added and the lowest of our mechanisms for each, r²SCAN+rVV10 was off by 0.33 eV on average (15% of their mean size), and too high in 4. On the same structures the error was 0.34 eV (15%) in HSE06-D3(BJ), 0.43 eV (19%) in rev-vdW-DF2, 0.49 eV (21%) in RPBE. Of 8 differences over 0.3 eV between those cases, r²SCAN+rVV10 had the right sign in 8, and was off by 0.63 eV (39%) on average. Most of the references rest on desorption peaks with an assumed prefactor, and are uncertain by about 15%. The largest misses, on diamond, are each for one mechanism. ", "In 94 random steps of this kind, a second search with two to four times the tries found a path more than 0.1 eV lower, or one with no barrier, in 6, where barriers averaged 1.0 eV. Six slower ones hadn't ended, and neither search can find a mechanism that wasn't among its routes.", "On our structures, mostly of non-metals, VASP's single points repeated 133 of r²SCAN+rVV10's barriers to 0.008 eV on average (1% of their mean size), and 159 reaction energies to 0.012 eV (1%). A finer k-mesh moved such values by under 0.01 eV on average (under 1%), and by 0.17 eV at most.", "Energies are electronic ones, extrapolated to no smearing, with no zero-point, thermal or entropy terms and no spin–orbit coupling. They hold for this slab and coverage, and the slab's size wasn't varied for this case."], "reacting_bonds": {"site_and_mechanism": "the two groups join and leave", "bonds_to_form": ["Cl296–H295"], "bonds_to_break": ["Ge4–H295"], "pairs_that_the_search_drew_together": ["Ge4–Cl296"], "bonds_free_to_break_or_stay": ["Si3–Cl296"]}, "outcome": "No saddle was found. The path rose to a shallow minimum 2.37 eV above its start. So as far as it was followed, the step needs only the rise to the products apart. The rest of the way to the gas wasn't calculated.", "values": [{"quantity": "rise with no saddle", "definition": "The energy of the products apart less that of the surface before the step. r²SCAN+rVV10 found no saddle on the way. The other methods didn't test for one.", "eV": {"r²SCAN+rVV10": 2.64, "CCSD(T) on a cluster": 2.58, "HSE06-D3(BJ)": 2.61, "rev-vdW-DF2": 2.33, "RPBE": 2.05, "ωB97M-V on a cluster": 2.74}, "agreement": "The slab's 3 methods with dispersion span 0.31 eV, or 12% of r²SCAN+rVV10's value.", "zero_point_term_to_add_eV": {"r²SCAN+rVV10": -0.07}}, {"quantity": "reaction energy", "definition": "The energy of the products apart less that of the surface before the step. It's negative where the step releases energy. The surface after is the lowest of 3 relaxed forms.", "eV": {"r²SCAN+rVV10": 2.64, "CCSD(T) on a cluster": 2.58, "HSE06-D3(BJ)": 2.61, "rev-vdW-DF2": 2.33, "RPBE": 2.05, "ωB97M-V on a cluster": 2.74}, "agreement": "The slab's 3 methods with dispersion agree on the sign, and span 0.31 eV, or 12% of r²SCAN+rVV10's value. RPBE, without dispersion, has the same sign as r²SCAN+rVV10.", "zero_point_term_to_add_eV": {"r²SCAN+rVV10": -0.07}}, {"quantity": "reaction energy before anything leaves", "definition": "The energy of the path's end less that of the surface before the step.", "eV": {"r²SCAN+rVV10": 2.37, "CCSD(T) on a cluster": 2.4, "HSE06-D3(BJ)": 2.31, "rev-vdW-DF2": 2.08, "RPBE": 2.04, "ωB97M-V on a cluster": 2.51}, "agreement": "The slab's 3 methods with dispersion agree on the sign, and span 0.29 eV, or 12% of r²SCAN+rVV10's value. RPBE, without dispersion, has the same sign as r²SCAN+rVV10.", "zero_point_term_to_add_eV": {"r²SCAN+rVV10": -0.05}}, {"quantity": "desorption energy of what leaves", "definition": "The energy of the products apart less that of the path's end. It includes the surface's relaxation afterwards, and no barrier to it was searched for.", "eV": {"r²SCAN+rVV10": 0.27, "CCSD(T) on a cluster": 0.18, "HSE06-D3(BJ)": 0.3, "rev-vdW-DF2": 0.25, "RPBE": 0.02, "ωB97M-V on a cluster": 0.23}, "agreement": "The slab's 3 methods with dispersion agree on the sign, and span 0.05 eV, or 19% of r²SCAN+rVV10's value.", "zero_point_term_to_add_eV": {"r²SCAN+rVV10": -0.02}}], "notes": ["HSE06-D3(BJ)'s values, and those on a cluster that build on them, are less sure, since the program warned of the path's end and the surface after the step (dispersion reference change)."], "states": {"about": "All of these are r²SCAN+rVV10's, unless a key names another method. An atom's number is its place in the cell, and a bonded neighbour is any atom within about 1.3 times the sum of the covalent radii, which at a saddle can be a mere contact. Energies count from the surface before the step, with any arriving gas far away. Stiff vibrations are the harmonic ones above 1300 cm⁻¹, of the atoms around the reacting bonds alone. Bader's charges are left out where their basins were doubtful, and on a slab with covalent bonds between like atoms, where their signs can mislead. Löwdin's are on another scale, and are too positive by the electrons that their orbitals miss, as their mean shows. A slab's gap and edges are those of the whole thin slab at its k-points, surface states and underside included, so they aren't the material's own. Those points omit Γ, so they can overstate even the slab's gap, and serve only to compare states. Where a molecule has no bound empty level, its LUMO is a state of its box. The dipole is the whole cell's, and is positive where its positive end is on top.", "in_order": [{"state": "the surface before the step", "is": "a minimum", "energy_eV": 0.0, "lengths_Å": {"Cl296–H295": 3.69, "Ge4–H295": 1.54, "Ge4–Cl296": 3.73, "Si3–Cl296": 2.09}, "stiff_vibrations_per_cm": [2054], "bonded_neighbours_Å": {"Si3": "Cl296 2.09, Si27 2.43, Si31 2.46, Ge4 2.47", "Ge4": "H295 1.54, Si3 2.47, Si28 2.48, Si32 2.50", "H295": "Ge4 1.54", "Cl296": "Si3 2.09"}, "loewdin_charges_e": {"Si3": 0.4, "Ge4": 0.03, "H295": -0.01, "Cl296": -0.24, "mean of all atoms": 0.04}, "gap_eV": {"r²SCAN+rVV10": 1.42, "HSE06-D3(BJ)": 1.85}, "band_edges_from_the_vacuum_eV": {"r²SCAN+rVV10": {"highest_filled": -5.34, "lowest_empty": -3.92}, "HSE06-D3(BJ)": {"highest_filled": -5.58, "lowest_empty": -3.73}}, "dipole_e_Å": 0.32}, {"state": "the path's start", "is": "a minimum", "energy_eV": 0.0, "lengths_Å": {"Cl296–H295": 3.69, "Ge4–H295": 1.54, "Ge4–Cl296": 3.72, "Si3–Cl296": 2.09}}, {"state": "the path's end", "is": "a minimum", "energy_eV": 2.37, "lengths_Å": {"Cl296–H295": 1.32, "Ge4–H295": 2.33, "Ge4–Cl296": 3.6, "Si3–Cl296": 3.94}, "stiff_vibrations_per_cm": [2329], "bonded_neighbours_Å": {"Si3": "Si27 2.38, Si31 2.44, Si59 2.93, Ge4 2.41", "Ge4": "Si3 2.41, Si28 2.53, Si32 2.55", "H295": "Cl296 1.32", "Cl296": "H295 1.32"}, "loewdin_charges_e": {"Si3": 0.26, "Ge4": -0.2, "H295": 0.22, "Cl296": -0.23, "mean of all atoms": 0.04}, "gap_eV": {"r²SCAN+rVV10": 0.92, "HSE06-D3(BJ)": 1.29}, "dipole_e_Å": 0.12}, {"state": "the surface after the step", "is": "a minimum", "bonded_neighbours_Å": {"Si3": "Ge4 2.39, Si27 2.39, Si31 2.44", "Ge4": "Si3 2.39, Si28 2.55, Si32 2.55"}, "loewdin_charges_e": {"Si3": 0.22, "Ge4": -0.17, "mean of all atoms": 0.04}, "gap_eV": {"r²SCAN+rVV10": 0.87, "HSE06-D3(BJ)": 1.21}, "band_edges_from_the_vacuum_eV": {"r²SCAN+rVV10": {"highest_filled": -5.0, "lowest_empty": -4.13}, "HSE06-D3(BJ)": {"highest_filled": -5.15, "lowest_empty": -3.94}}, "dipole_e_Å": 0.39}, {"state": "the leaving gas", "is": "a molecule of HCl", "lengths_Å": {"Cl296–H295": 1.28}, "stiff_vibrations_per_cm": [2970], "bonded_neighbours_Å": {"H295": "Cl296 1.28", "Cl296": "H295 1.28"}, "loewdin_charges_e": {"H295": 0.28, "Cl296": -0.19, "mean of all atoms": 0.05}, "homo_lumo_gap_eV": {"r²SCAN+rVV10": 7.77, "HSE06-D3(BJ)": 8.29}}]}, "structures": {"about": "Positions in Å of the reacting groups and the atoms that hold them, with the vacuum along +z. The slab is periodic in its plane, so two bonded atoms may be printed a cell apart. The minima and saddles are r²SCAN+rVV10's.", "the path's start": "Si3 8.36 15.07 14.89; Ge4 10.83 15.07 14.94; Si27 7.74 13.12 13.57; Si28 11.48 13.11 13.57; Si31 7.80 17.19 13.79; Si32 11.42 17.21 13.80; Si59 9.61 13.40 12.17; H295 11.29 15.07 16.41; Cl296 7.63 15.09 16.84", "the path's end": "Si3 8.67 15.03 14.45; Ge4 10.96 15.05 15.17; Si27 7.70 13.05 13.58; Si28 11.49 13.12 13.61; Si31 7.80 17.22 13.79; Si32 11.42 17.17 13.83; Si59 9.64 13.42 12.21; H295 10.12 15.99 17.13; Cl296 9.40 16.79 17.91"}, "run_times": ["relaxations with the learned potential PET-MAD and D3(BJ) (296 atoms): 46 s on 8 vCPUs (Intel Xeon).", "search for the step's paths with the learned potential PET-MAD and D3(BJ) (296 atoms): 9,792 s on 16 vCPUs (AMD EPYC).", "r²SCAN+rVV10 relaxation in our DFT code, with the learned potential PET-MAD choosing the steps, 4 runs (294 to 296 atoms): 174 to 380 s each on 16 vCPUs (AMD EPYC, Intel Xeon).", "a run of our DFT code that needed more memory, 10 runs (294 to 296 atoms): 131 to 12,610 s each on 16 vCPUs (AMD EPYC, Intel Xeon).", "r²SCAN+rVV10 single point in our DFT code, with a search for lower electronic states, 7 runs (294 to 296 atoms): 356 to 870 s each on 32 vCPUs (AMD EPYC, AMD EPYC 9755, Intel Xeon).", "r²SCAN+rVV10 search for saddles and their ends in our DFT code, with the learned potential PET-MAD choosing the steps (296 atoms): 15,861 s on 32 vCPUs (AMD EPYC).", "r²SCAN+rVV10 relaxation of a molecule in our DFT code, with the learned potential PET-MAD choosing the steps (2 atoms): 15 s on 8 vCPUs (AMD EPYC).", "r²SCAN+rVV10 single point of a molecule in our DFT code, with a search for lower electronic states (2 atoms): 24 s on 8 vCPUs (AMD EPYC 9755).", "rev-vdW-DF2 single point of a molecule in our DFT code, with a search for lower electronic states (2 atoms): 29 s on 8 vCPUs (Intel Xeon).", "RPBE single point of a molecule in our DFT code, with a search for lower electronic states (2 atoms): 16 s on 8 vCPUs (Intel Xeon).", "HSE06-D3(BJ) single point of a molecule in our DFT code, with a search for lower electronic states (2 atoms): 31 s on 8 vCPUs (Intel Xeon).", "rev-vdW-DF2 single point in our DFT code, with a search for lower electronic states (296 atoms): 178 s on 32 vCPUs (Intel Xeon).", "RPBE single point in our DFT code, with a search for lower electronic states (296 atoms): 626 s on 16 vCPUs (Intel Xeon).", "HSE06-D3(BJ) single point in our DFT code, with a search for lower electronic states (296 atoms): 52 s on one H100.", "rev-vdW-DF2 single points on 2 structures in our DFT code, with a search for lower electronic states (296 atoms): 337 s on 32 vCPUs (Intel Xeon).", "RPBE single points on 2 structures in our DFT code, with a search for lower electronic states (296 atoms): 1,086 s on 16 vCPUs (Intel Xeon).", "HSE06-D3(BJ) single points on 2 structures in our DFT code, with a search for lower electronic states (296 atoms): 102 s on one H100.", "r²SCAN+rVV10 force constants by finite differences in our DFT code, 3 runs (294 to 296 atoms): 1,257 to 5,318 s each on 16 vCPUs (AMD EPYC, Intel Xeon).", "r²SCAN+rVV10 force constants by finite differences in our DFT code (2 atoms): 69 s on 8 vCPUs (Intel Xeon).", "single points of a molecule or a capped cluster in HSE06-D3(BJ), ωB97M-V, r²SCAN+rVV10, in a triple-zeta basis, in our DFT code, 4 runs (2 to 26 atoms): 4 to 56 s each on 8 vCPUs (AMD EPYC, AMD EPYC 9755).", "CCSD(T) of a molecule or a capped cluster in a triple-zeta basis, with MP2 in a quadruple-zeta one, in our DFT code, 3 runs (24 to 26 atoms): 180 to 446 s each on 32 vCPUs (AMD EPYC, Intel Xeon).", "CCSD(T) of a molecule or a capped cluster in a triple-zeta basis, with MP2 in a quadruple-zeta one, in our DFT code (2 atoms): 3 s on 8 vCPUs (AMD EPYC 9755)."]}